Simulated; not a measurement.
{"formula": "Ba5TaN4F2", "space_group": "Amm2", "property": "Bader charges", "method": {"name": "r²SCAN, with Bader's analysis of the density", "program": "our DFT code", "known_error": "In our tests on over 100 crystals, our DFT code's and VASP's mean charges of an element differed by 0.01 e in the median, and by about 0.3 e at most, in perchlorates, where our DFT code's match a calculation with all the electrons."}, "notes": ["A Bader charge is not an oxidation state: in a salt it's usually smaller, and in an alloy it also counts how the atoms share the space.", "Our own script averages the atoms' charges, and gives any maximum of the density on a bond between two like atoms of a non-metal or metalloid to those atoms.", "The values leave out spin–orbit coupling.", "The remaining notes are on the crystal's structure and ground state.", "r²SCAN can choose the wrong magnetic order, or give one to a crystal that really has none."], "caution": "The crystal's structure or ground state is in some doubt; see the notes after the results.", "values": {"mean_charges_e": {"Ba": 1.36, "Ta": 2.35, "N": -1.77, "F": -0.88}, "mean_basin_volumes_Å3": {"Ba": 27.0, "Ta": 13.2, "N": 19.4, "F": 15.3}, "electrons_outside_the_atoms_per_formula_unit": 0.26}, "structure": {"cell": {"a": 7.868, "b": 10.44, "c": 6.377}, "sites": [["Ba", "2a", 0, 0, 0], ["Ba", "8f", 0.2746, 0.1765, 0.4835], ["Ta", "2b", 0.5, 0, 0.9932], ["N", "4c", 0.2984, 0, 0.1743], ["N", "4e", 0.5, 0.1542, 0.8146], ["F", "4d", 0, 0.2359, 0.7625]], "relaxed_in": "r²SCAN", "starting_structure": "a calculated one from the Alexandria database"}, "ground_state": {"method": "r²SCAN", "program": "our DFT code", "energy_above_hull_meV_per_atom": 60, "magnetic_order": "ferromagnetic", "kind_of_order_is_decided_in_this_method": false}, "notes_on_the_results": {"notes": ["The density has maxima away from the nuclei, whose 0.26 electrons per formula unit belong to no atom.", "The basins leave out 2% of the cell, where the density is under 0.001 electrons per bohr³ or belongs to no atom.", "The remaining notes are on the crystal's structure and ground state.", "The magnetic order is undecided, since a rougher run with opposed spins, which are slight within the atomic spheres, ended near or below parallel spins and wasn't followed up.", "In r²SCAN, a gap as narrow as this crystal's is often half the real one, or less."]}, "run_times": {"this_property": ["Our DFT code, r²SCAN single point with Bader charges (12 atoms, 144 k-points, spin-polarised): 90 s on 4 vCPUs (AMD EPYC)."]}}